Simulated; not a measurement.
{"formula": "Pb", "space_group": "Fm-3m", "property": "sound speeds, the Debye temperature, and rough estimates of the thermal conductivity", "method": {"name": "Christoffel's equation for sound, starting from the crystal as relaxed in BLYP", "program": "dft", "run_in": "BLYP", "by_quantity": ["Debye temperature, longitudinal speed of sound, transverse speed of sound: BLYP, from the elastic constants"], "in_general": "The elastic constants, from strained cells in the ground state's own method, give the speeds and the Debye temperature. Cahill's model gives the conductivity of a glass, and Slack's formula a rough one for the crystal, with no scattering calculated and the anharmonicity guessed from Poisson's ratio. In our test on 51 measured crystals, with r²SCAN's elastic constants, Slack's was typically off by a factor of 2.6, either way. The ground state's own program gives the stresses. Our own scripts fit the elastic constants to them, and apply the published formulas."}, "structure": {"cell": {"a": 5.186}, "sites": [["Pb", "4a", 0, 0, 0]], "relaxed_in": "BLYP", "starting_structure": "a measured one from the Crystallography Open Database"}, "values": {"longitudinal_sound_speed_of_a_polycrystal_in_km/s": 2.07, "shear_sound_speed_of_a_polycrystal_in_km/s": 0.9, "Debye_mean_of_the_sound_speeds_in_km/s": 1.01, "highest_sound_speed_in_any_direction_in_km/s": 2.17, "lowest_sound_speed_in_any_direction_in_km/s": 0.7, "acoustic_impedance_of_a_polycrystal_in_MRayl": 20.4, "Debye_temperature_from_the_elastic_constants_in_K": 92, "least_lattice_thermal_conductivity_at_300_K_by_Cahill's_model_in_W/(m_K)": 0.2, "lattice_thermal_conductivity_at_300_K_by_Slack's_formula_in_W/(m_K)": null}, "notes_on_the_results": {"notes": ["Sound, from the elastic constants by the DFT code's BLYP: in a polycrystal 2.07 km/s lengthwise and 0.90 in shear, from a bulk modulus of 31.7 GPa, a shear modulus of 8.0 GPa and a density of 9.87 g/cm³. Its acoustic impedance is 20.4 MRayl.", "The three waves' speeds in km/s are 1.97, 1.07 and 1.07 along a. Over all directions they range from 0.70 to 2.17.", "Debye temperature: 92 K, from a mean speed of 1.01 km/s, which is over the single crystal's directions and weights the slowest waves most.", "Cahill's model gives 0.20 W/(m K) at 300 K for the conductivity that its lattice would have as a glass, which is roughly the least that it could have.", "In BLYP it is a metal, whose electrons carry and scatter heat, so Slack's estimate is left out."]}, "run_times": {"this_calculation": ["BLYP relaxation in a fixed cell for the elastic constants, 2 runs (1 atom, 22×22×22 k-mesh, 1 step): 7 to 19 s each on 4 vCPUs."]}}